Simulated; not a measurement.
{"material": "TiTe on GaN(0001)", "family": "contacts to nitride semiconductors", "design": {"semiconductor": "GaN", "face": "(0001)", "contact": "TiTe"}, "name": "TiTe on GaN(0001)", "semiconductor": "GaN", "semiconductor_face": "(0001)", "contact": "TiTe", "contact_structure": "relaxed from COD 1539681", "contact_space_group": "P6_3/mmc", "spin": "none, so any magnetic order is left out", "terminating_element": null, "segregated_element": null, "method": "Periodic cells of alternating semiconductor and contact, each with two interfaces and its own orientation of the contact, which takes the strain. The learned potential PET-MAD chose each cell's endings and arrangement. Our DFT code then relaxed all but the semiconductor's middle in r²SCAN (PAW, 480 eV). A barrier joins r²SCAN's Fermi level to the bulk's HSE06 band edges through the electrostatic potential in that middle, with spin–orbit coupling in the valence edge. It is the named face's, and the interface energy is the mean of that face's and the opposite one's. The interface energy is against the bulk semiconductor and the strained contact, whose strain energy is the learned potential's, at the chemical potentials given, which are in the middle of any range that is left free, and against the pure element for any added atoms. That with no reservoir has each cell at the potentials that favour it least, of those that the two crystals allow. A relaxation has settled once its forces are under 0.12 eV/Å and the next step promises under 0.03 eV, or once they are under 0.35 eV/Å and two steps have gained under 0.03 eV.", "check_against_measurements": {"summary": "This method failed its comparison with measurements on such contacts. Against published electron barriers of 13 contacts on GaN and AlN, it was 1.16 eV off (root mean square), though studies of n-type and p-type layers differ by more than that among themselves. Within one study, the difference between two contacts was 1.00 eV off, which is worse than the 0.42 eV of predicting none. AlGaN₂, BN, most compounds and interface energies are unchecked. That comparison came before the search was made to favour stoichiometric faces, and a rerun of most of its cases was still worse than predicting none. The calculated gaps of GaN and AlN are 3.15 and 5.61 eV, against a measured 3.43 (Liu et al., MRS Proceedings) and 6.02 (Physical Review B 82, 075208, 2010). So these values are this method's, and aren't known to be a real contact's.", "properties": {}}, "notes": ["on this polar face the barrier is rough, as the potential's slope in the semiconductor's middle is followed in a straight line to the face", "every interface is clean and at 0 K; the search lets the outer 3 to 4 Å of each crystal mix, which for a reactive metal can take up most or all of the contact, as that may be only 11 Å thick", "the search is short and can miss the lowest arrangement, and the barriers have no image lowering or band bending", "the k-mesh is shifted to leave out the zone's centre, so states at a band's very edge aren't sampled; a negative barrier means that the Fermi level lies in the band, and its size is rough", "VASP supplied the band edges' small steps from the k-mesh to the true extrema, and the spin–orbit shift", "in choosing the cells, any more or less N than a stoichiometric face has was priced at whichever end of the semiconductor's range of chemical potentials favours it least", "the search could add or remove outer atoms, so the element that meets the contact needn't be the one that usually ends this face"], "caution": "Some of these results are doubtful; see the notes after them.", "electron_barrier_eV": 0.2, "hole_barrier_eV": 2.96, "hse06_band_gap_eV": 3.15, "interface_energy_J_per_m2": -0.93, "interface_energy_with_no_reservoir_J_per_m2": 0.29, "values_are": "means over the cells", "cells_without_a_result": 0, "barrier_standard_error_eV": 0.27, "barrier_standard_error_is": "from the 0.27 eV by which such a contact's cells usually scatter", "chemical_potentials_against_the_elements_eV": {"Ga": -0.65, "N": -0.65, "Ti": -0.69, "Te": -0.69}, "cells": [{"contact_face": "(0001)", "contact_strains_percent": [-0.7, -0.7], "area_angstrom2": 35.2, "formula": "Ga35N40Te15Ti18", "electron_barrier_eV": 0.2, "hole_barrier_eV": 2.96, "interface_energy_J_per_m2": -0.93, "rough_electron_barrier_at_the_opposite_face_eV": 0.64, "k_mesh": [6, 6, 1], "largest_force_eV_per_angstrom": 0.063, "relaxation_settled": true, "thickest_mixed_layer_angstrom": 0.4, "contact_atoms": 33, "contact_atoms_over_3.6_angstrom_from_the_semiconductors": 21, "structure_from_the_learned_potential": {"lattice_angstrom": [[6.377, 0.0, 0.0], [-3.188, 5.523, 0.0], [-0.014, 0.018, 44.105]], "species": ["Te", "Te", "Te", "Ti", "N", "N", "N", "N", "Ti", "Ga", "Ga", "Ga", "N", "N", "N", "N", "Ga", "Ga", "Ga", "Ga", "N", "N", "N", "N", "Ga", "Ga", "Ga", "Ga", "N", "N", "N", "N", "Ga", "Ga", "Ga", "Ga", "N", "N", "N", "N", "Ga", "Ga", "Ga", "Ga", "N", "N", "N", "N", "Ga", "Ga", "Ga", "Ga", "N", "N", "N", "N", "Ga", "Ga", "Ga", "Ga", "N", "N", "N", "N", "Ga", "Ga", "Ga", "Ga", "N", "N", "N", "N", "Ga", "Ga", "Ga", "Ga", "N", "N", "N", "N", "Ti", "Ti", "Ti", "Ti", "Te", "Te", "Te", "Ti", "Ti", "Ti", "Te", "Te", "Te", "Ti", "Ti", "Ti", "Te", "Te", "Te", "Ti", "Ti", "Ti", "Te", "Te", "Te", "Ti", "Ti", "Ti"], "cartesian_positions_angstrom": [[-1.042, 1.806, -13.885], [2.101, -0.007, -13.883], [2.148, 3.702, -13.883], [0.004, 3.681, -11.863], [0.024, 5.407, -10.764], [-1.505, 2.833, -10.762], [1.49, 2.801, -10.762], [0.004, 0.001, -10.618], [3.193, 1.84, -10.299], [1.696, 4.646, -9.975], [-1.678, 4.662, -9.976], [-0.006, 1.735, -9.974], [3.192, 1.842, -8.276], [-1.588, 4.606, -8.061], [-0.001, 1.844, -8.06], [1.599, 4.598, -8.06], [4.779, 2.763, -7.458], [3.195, 0.006, -7.459], [1.601, 2.757, -7.459], [0.003, 0.001, -7.411], [0.002, 0.0, -5.489], [4.774, 2.757, -5.524], [0.003, 5.535, -5.524], [1.606, 2.755, -5.524], [1.594, 4.601, -4.86], [3.19, 1.842, -4.851], [-1.59, 4.602, -4.86], [0.001, 1.844, -4.86], [1.594, 4.602, -2.917], [3.188, 1.841, -2.917], [-1.594, 4.602, -2.917], [0.0, 1.841, -2.917], [0.0, 0.0, -2.277], [4.783, 2.761, -2.277], [0.0, 5.522, -2.277], [1.594, 2.761, -2.277], [0.0, 0.0, -0.32], [4.783, 2.761, -0.32], [0.0, 5.522, -0.32], [1.594, 2.761, -0.32], [1.594, 4.602, 0.32], [3.188, 1.841, 0.32], [-1.594, 4.602, 0.32], [0.0, 1.841, 0.32], [1.594, 4.602, 2.277], [3.188, 1.841, 2.277], [-1.594, 4.602, 2.277], [0.0, 1.841, 2.277], [0.0, 0.0, 2.917], [4.783, 2.761, 2.917], [0.0, 5.522, 2.917], [1.594, 2.761, 2.917], [-0.002, -0.0, 4.88], [4.781, 2.761, 4.882], [-0.002, 5.522, 4.882], [1.592, 2.761, 4.882], [1.594, 4.603, 5.499], [3.187, 1.841, 5.499], [-1.597, 4.603, 5.499], [-0.001, 1.84, 5.499], [-1.6, 4.602, 7.472], [-0.001, 1.838, 7.472], [1.593, 4.604, 7.472], [3.186, 1.841, 7.472], [-1.594, 2.761, 8.072], [1.59, 2.764, 8.072], [3.184, -0.002, 8.072], [-0.003, 0.0, 8.089], [-1.593, 2.757, 10.052], [1.59, 2.768, 10.052], [-0.011, 5.519, 10.052], [6.372, -0.001, 10.075], [3.184, 1.841, 10.619], [0.004, 1.852, 10.662], [1.576, 4.603, 10.662], [-1.592, 4.59, 10.662], [3.183, 1.836, 12.626], [1.547, 4.596, 12.66], [0.015, 1.873, 12.661], [-1.578, 4.562, 12.66], [1.605, 0.881, 13.318], [4.8, 0.947, 13.318], [3.146, 3.681, 13.318], [-0.003, 3.678, 13.676], [5.266, 1.82, 15.874], [2.161, 3.672, 15.874], [2.11, 0.055, 15.878], [3.18, 1.85, 17.689], [-0.007, 3.689, 17.597], [-0.011, 0.01, 17.684], [1.046, 1.86, 19.461], [-2.121, 3.692, 19.459], [4.237, -0.003, 19.46], [3.181, 1.85, 21.251], [-0.009, 3.691, 21.259], [-0.009, 0.009, 21.25], [2.115, 0.012, 23.063], [-1.071, 1.846, 23.063], [2.122, 3.693, 23.063], [3.181, 1.851, 24.876], [-0.007, 3.692, 24.873], [-0.007, 0.01, 24.884], [1.061, 1.854, 26.663], [-2.133, 3.686, 26.663], [4.238, 0.014, 26.663], [3.18, 1.853, 28.519], [-0.008, 3.692, 28.502], [-0.009, 0.01, 28.472]]}, "structure_relaxed_in_r2scan": {"lattice_angstrom": [[6.377, 0.0, 0.0], [-3.188, 5.523, 0.0], [0.007, 0.061, 44.13]], "species": ["Te", "Te", "Te", "Ti", "N", "N", "N", "N", "Ti", "Ga", "Ga", "Ga", "N", "N", "N", "N", "Ga", "Ga", "Ga", "Ga", "N", "N", "N", "N", "Ga", "Ga", "Ga", "Ga", "N", "N", "N", "N", "Ga", "Ga", "Ga", "Ga", "N", "N", "N", "N", "Ga", "Ga", "Ga", "Ga", "N", "N", "N", "N", "Ga", "Ga", "Ga", "Ga", "N", "N", "N", "N", "Ga", "Ga", "Ga", "Ga", "N", "N", "N", "N", "Ga", "Ga", "Ga", "Ga", "N", "N", "N", "N", "Ga", "Ga", "Ga", "Ga", "N", "N", "N", "N", "Ti", "Ti", "Ti", "Ti", "Te", "Te", "Te", "Ti", "Ti", "Ti", "Te", "Te", "Te", "Ti", "Ti", "Ti", "Te", "Te", "Te", "Ti", "Ti", "Ti", "Te", "Te", "Te", "Ti", "Ti", "Ti"], "cartesian_positions_angstrom": [[-1.049, 1.807, -13.868], [2.097, -0.018, -13.876], [2.134, 3.688, -13.875], [-0.003, 3.669, -11.963], [0.027, 5.442, -10.727], [-1.526, 2.814, -10.726], [1.487, 2.803, -10.735], [0.008, -0.002, -10.604], [3.176, 1.847, -10.31], [1.678, 4.652, -9.998], [-1.662, 4.654, -9.998], [-0.014, 1.745, -9.991], [3.186, 1.843, -8.24], [-1.586, 4.603, -8.05], [-0.005, 1.845, -8.047], [1.594, 4.598, -8.051], [4.771, 2.759, -7.473], [3.192, 0.011, -7.474], [1.6, 2.756, -7.474], [0.002, -0.001, -7.436], [-0.002, 0.002, -5.488], [4.77, 2.759, -5.512], [-0.001, 5.535, -5.513], [1.6, 2.757, -5.513], [1.591, 4.603, -4.876], [3.185, 1.843, -4.863], [-1.595, 4.604, -4.876], [-0.003, 1.844, -4.876], [1.594, 4.602, -2.917], [3.188, 1.841, -2.917], [-1.594, 4.602, -2.917], [0.0, 1.841, -2.917], [0.0, 0.0, -2.277], [4.783, 2.761, -2.277], [0.0, 5.522, -2.277], [1.594, 2.761, -2.277], [0.0, 0.0, -0.32], [4.783, 2.761, -0.32], [0.0, 5.522, -0.32], [1.594, 2.761, -0.32], [1.594, 4.602, 0.32], [3.188, 1.841, 0.32], [-1.594, 4.602, 0.32], [0.0, 1.841, 0.32], [1.594, 4.602, 2.277], [3.188, 1.841, 2.277], [-1.594, 4.602, 2.277], [0.0, 1.841, 2.277], [0.0, 0.0, 2.917], [4.783, 2.761, 2.917], [0.0, 5.522, 2.917], [1.594, 2.761, 2.917], [-0.004, -0.004, 4.872], [4.779, 2.756, 4.873], [-0.004, 5.518, 4.873], [1.591, 2.757, 4.873], [1.591, 4.598, 5.507], [3.185, 1.836, 5.508], [-1.599, 4.597, 5.506], [-0.003, 1.835, 5.507], [-1.599, 4.59, 7.462], [0.0, 1.828, 7.462], [1.593, 4.594, 7.462], [3.187, 1.829, 7.465], [-1.593, 2.75, 8.093], [1.591, 2.753, 8.095], [3.184, -0.015, 8.094], [-0.002, -0.012, 8.107], [-1.593, 2.745, 10.049], [1.591, 2.756, 10.049], [-0.014, 5.505, 10.051], [6.372, -0.015, 10.063], [3.187, 1.827, 10.663], [0.002, 1.835, 10.701], [1.577, 4.593, 10.701], [-1.597, 4.575, 10.702], [3.187, 1.819, 12.64], [1.547, 4.587, 12.664], [0.008, 1.857, 12.66], [-1.598, 4.534, 12.681], [1.589, 0.882, 13.3], [4.785, 0.934, 13.361], [3.12, 3.666, 13.334], [-0.038, 3.688, 13.656], [5.294, 1.862, 15.914], [2.187, 3.738, 15.931], [2.103, 0.11, 15.909], [3.186, 1.868, 17.695], [-0.006, 3.738, 17.606], [0.013, 0.056, 17.728], [1.062, 1.908, 19.492], [-2.111, 3.722, 19.496], [4.245, 0.038, 19.492], [3.184, 1.903, 21.286], [0.004, 3.726, 21.281], [0.017, 0.054, 21.276], [2.126, 0.045, 23.095], [-1.063, 1.88, 23.09], [2.128, 3.729, 23.092], [3.189, 1.899, 24.907], [0.0, 3.723, 24.907], [0.013, 0.049, 24.91], [1.071, 1.889, 26.69], [-2.123, 3.72, 26.688], [4.249, 0.049, 26.687], [3.211, 1.871, 28.547], [-0.004, 3.713, 28.53], [-0.018, 0.049, 28.502]]}}], "notes_on_the_results": {"notes": ["in cell 1 the two interfaces together hold much more N than the semiconductor's formula gives, as the search could add and remove atoms; a real contact with less N to draw on could have another barrier", "at electron barriers under 0.29 eV the Fermi level is inside r²SCAN's own conduction band, whose electrons may hold the barrier up", "a negative interface energy may mean that the two crystals gain by reacting, or may come from where a free chemical potential was put in its range. The barrier is that of the arrangements found, and another search could give a different one", "the search could add or remove atoms at the chemical potentials given, as if from a reservoir, and the interface energy includes what that gained; had the two crystals been their only source, with pure elements left over, the same cells would give 0.29 J/m², or less if those elements reacted in turn"]}, "run_times": ["structure search with the learned potential PET-MAD (108 atoms): 336 s on 16 vCPUs (Intel Xeon).", "r²SCAN relaxation in our DFT code (108 atoms): 117 s on 16 vCPUs (AMD EPYC).", "r²SCAN single point in our DFT code (108 atoms): 1,215 s on 16 vCPUs (AMD EPYC)."]}